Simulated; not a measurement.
{"formula": "NiCr2S4", "space_group": "C2/m", "property": "dielectric response", "method": {"name": "r²SCAN finite displacements for the vibrations and the Born charges, by forces and Berry phases, and PBEsol+U (U = 2.8 eV on Cr and 6.2 eV on Ni) perturbation theory for the electronic permittivity, at 0 K, in its magnetic order", "program": "dft", "known_error": "In our tests on magnetic insulators, nearly all with a U, PBEsol's electronic permittivity on its own structures was typically 17% above the measured one (17 crystals, whose mean errors ran from 5 to 40%), and in CrN, where it stood in as it does here, both permittivities were about 35% above those of one measured film."}, "notes": ["The indices and the reflectance, at normal incidence, hold well below the gap and above the vibrations, and the polarisability is by Clausius and Mossotti's relation. A single permittivity is a mean over directions, and the single index and the reflectance follow from the mean electronic permittivity. The principal indices are listed lowest first, and the birefringence is their spread.", "Tensors have x along a and y in the plane of a and b, and a Born tensor is that of the atom at its site's listed position, with a row for each direction of the field. An element's sites are numbered in the structure's order.", "The listed frequencies are harmonic, at Γ and transverse, with each degenerate set given once. Stability away from Γ wasn't calculated.", "The remaining notes are on the crystal's structure and ground state.", "A real form can lie above another if it is made at high pressure or temperature. DFT can also misrank two forms, as r²SCAN puts rutile above anatase, and hcp Co above bcc.", "A non-collinear magnetic order, of which none was calculated, may be lower.", "r²SCAN's large moments can open a gap in a chalcogenide or pnictide of Fe, Co or Ni that is really a metal, as FeSe is, though a real gap may also be over twice as wide.", "r²SCAN can choose the wrong magnetic order, or give one to a crystal that really has none."], "caution": "Some of these results are doubtful; see the notes after them.", "structure": {"cell": {"a": 12.468, "b": 3.445, "c": 5.898, "beta": 116.99}, "sites": [["Ni", "2a", 0, 0, 0], ["Cr", "4i", 0.262, 0, 0.2817], ["S", "4i", 0.1208, 0, 0.4475], ["S", "4i", 0.3656, 0, 0.0214]], "relaxed_in": "r²SCAN", "starting_structure": "a measured one from the Crystallography Open Database"}, "values": {"static_permittivity": 19.5, "electronic_permittivity": 14.3, "ionic_permittivity": 5.21, "refractive_index": 3.78, "principal_refractive_indices": [3.665, 3.691, 3.984], "birefringence": 0.319, "reflectance_below_the_gap": 0.339, "electronic_polarisability_Å3_per_formula_unit": 22.0, "static_permittivity_tensor": [[17.0, 0, 1.6], [0, 24.1, 0], [1.6, 0, 17.4]], "electronic_permittivity_tensor": [[13.5, 0, 0.1], [0, 15.9, 0], [0.1, 0, 13.6]], "born_charges_e": [{"site": "Ni", "mean": 1.96, "tensor": [[2.42, 0, 0.47], [0, 2.35, 0], [0.91, 0, 1.11]]}, {"site": "Cr", "mean": 2.39, "tensor": [[1.28, 0, -0.11], [0, 3.1, 0], [-0.51, 0, 2.78]]}, {"site": "S1", "mean": -1.2, "tensor": [[-0.62, 0, 0.11], [0, -1.16, 0], [0.22, 0, -1.81]]}, {"site": "S2", "mean": -2.17, "tensor": [[-1.87, 0, -0.24], [0, -3.11, 0], [-0.16, 0, -1.53]]}], "infrared_active_frequencies_cm-1": [128, 149, 202, 229, 236, 332, 334, 338, 379], "permittivity_that_each_adds": [0.07, 0.71, 0.4, 2.26, 0.46, 0.43, 0.56, 0.2, 0.13], "other_optical_frequencies_cm-1": [153, 180, 202, 240, 274, 300, 315, 340, 368], "highest_polar_longitudinal_frequency_cm-1": 386}, "ground_state": {"method": "r²SCAN", "program": "dft", "energy_above_hull_meV_per_atom": 10, "magnetic_order": "antiferromagnetic", "kind_of_order_is_decided_in_this_method": false}, "notes_on_the_results": {"notes": ["Perturbation theory here doesn't take r²SCAN with spin, so the electronic permittivity is PBEsol+U's, on the same structure. HSE06 gave no electronic permittivity. The response to a field didn't converge with the k-points of our usual mesh, and no finer one was run. So PBEsol stood in for HSE06, with a U of 2.8 eV on Cr and 6.2 eV on Ni. In our tests PBEsol+U's value was 8 to 34% above HSE06's in seven magnets, and 81% in one with a narrow gap, so it doesn't compare well with another crystal's in HSE06.", "Of the 5.21 that the ions add to the mean permittivity, 2.26 comes from the vibration at 229 cm⁻¹ (kinetic energy 83% S and 12% Cr), 0.71 from that at 149 cm⁻¹ (76% Ni and 16% Cr) and 0.56 from that at 334 cm⁻¹ (64% S and 32% Cr). The polar vibrations' mean frequency, weighted by what each adds and taken over inverse squares, is 222 cm⁻¹.", "The lowest optical vibration's kinetic energy is 74% Ni and 19% Cr, and the highest one's 61% S and 39% Cr.", "With so narrow a gap the electronic permittivity can be far off.", "The structure's symmetry forbids piezoelectricity.", "For comparison, the crystal was relaxed again and calculated wholly in PBEsol, with a U of 2.8 eV on Cr and 6.2 eV on Ni. Its volume there is 0.2% smaller. That gives a mean electronic permittivity of 14.40 and a static one of 18.5, with the lowest vibration at 132 cm⁻¹. That relaxation, and any run in PBEsol with phonons or Berry phases, count in this record's times, but not in its values.", "The remaining notes are on the crystal's structure and ground state.", "The crystal lies 10 meV per atom above another structure of this formula, one from our own calculations in space group I4_1md.", "The magnetic order is undecided, since the lowest states are too close to rank with confidence."]}, "run_times": {"this_property": ["r²SCAN finite-difference Γ-point phonons with their ground state (14 atoms, 225 k-points, spin-polarised): 13 min on 16 vCPUs (AMD EPYC).", "r²SCAN single point with Berry-phase polarisation, 15 runs (14 atoms, 11×11×11 k-mesh, spin-polarised): 5.6 to 11 min each on 32 vCPUs (AMD EPYC), summing to 2.1 h.", "HSE06 single point (14 atoms, 40 k-points, spin-polarised): 6.8 min on 16 vCPUs (AMD EPYC).", "HSE06 DFPT permittivity and Born charges with their ground state (14 atoms, 40 k-points, spin-polarised): 33 min on 32 vCPUs (AMD EPYC).", "PBEsol+U single point (14 atoms, 48 k-points, spin-polarised): 16 s on 4 vCPUs (AMD EPYC).", "PBEsol+U single point, 3 runs (14 atoms, spin-polarised): from 13 s (225 k-points) to 40 s (288 k-points) on 16 vCPUs, summing to 74 s.", "PBEsol+U single point with band energies, 8 runs (14 atoms, 225 k-points, spin-polarised): from 14 s (bands at 15 k-points) to 41 s (bands at 168 k-points) on 16 vCPUs, summing to 3.4 min.", "PBEsol+U DFPT permittivity and Born charges with their ground state (14 atoms, 225 k-points, 1,200-point k-mesh for the field's response in a reduced basis, spin-polarised): 14 min on 32 vCPUs (Intel Xeon).", "PBEsol+U relaxation (14 atoms, 120 k-points, spin-polarised, 5 steps): 24 s on 16 vCPUs (AMD EPYC).", "PBEsol+U DFPT Γ-point phonons, permittivity and Born charges with their ground state (14 atoms, 225 k-points, spin-polarised): 54 min on 32 vCPUs (AMD EPYC).", "Together these used 126 vCPU-hours."]}}